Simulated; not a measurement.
{"material": "amorphous Si₅₃Al₄₇ oxynitride with 7% N", "nominal_atomic_percent": {"Al": 17.37, "N": 4.41, "O": 58.62, "Si": 19.59}, "how_its_cells_were_made": "The learned potential PET-MAD-S 1.6 cooled 6 melts of about 101 atoms (starting temperature 3800 to 4300 K) at 84 to 95 K/ps, with its pressure corrected to DFT's, to 45% of their starting temperature, and then to 300 K in a few ps. VASP, in r²SCAN+rVV10 without spin, then relaxed each glass's atoms and volume at 0 K. Springs kept the hot anions from pairing. So fast a quench leaves more disorder than a real glass has, and the composition may really crystallise or unmix.", "cell": "Number 3 of 6. One cell's values scatter about the glass's.", "atoms_in_the_cell": {"Al": 18, "N": 4, "O": 59, "Si": 19}, "structure": {"method": "A learned potential's quench, last relaxed in r²SCAN+rVV10 by our DFT code.", "cubic_cell_side_angstrom": 10.992, "positions_angstrom": {"Al": [[2.95, 1.0, 2.19], [7.45, 8.4, 8.33], [4.78, 10.61, 10.92], [8.53, 3.53, 6.52], [8.07, 6.02, 9.76], [5.46, 2.3, 3.67], [7.31, 5.49, 1.71], [4.09, 10.32, 3.77], [10.88, 7.53, 8.56], [9.64, 9.5, 10.22], [5.23, 4.19, 1.1], [7.73, 10.16, 5.72], [7.43, 0.17, 10.41], [10.73, 7.12, 3.87], [5.31, 7.24, 10.66], [1.47, 6.47, 6.57], [0.09, 2.24, 3.42], [8.24, 2.85, 2.23]], "N": [[4.34, 1.01, 3.24], [9.9, 1.95, 2.02], [7.06, 6.36, 3.36], [6.33, 10.96, 0.86]], "O": [[3.93, 3.62, 0.17], [5.19, 3.18, 8.99], [2.95, 4.7, 8.97], [8.7, 4.57, 2.77], [2.61, 4.06, 4.46], [1.63, 9.33, 7.0], [9.38, 10.51, 6.08], [3.83, 6.99, 9.85], [4.51, 3.73, 2.68], [7.51, 4.43, 9.38], [10.19, 8.31, 0.35], [2.97, 7.29, 6.3], [0.48, 8.68, 3.72], [7.1, 2.2, 3.24], [1.93, 10.7, 9.26], [5.0, 8.84, 0.44], [8.06, 9.62, 9.5], [7.65, 8.96, 4.47], [10.72, 7.18, 6.82], [8.55, 6.19, 0.58], [0.72, 1.33, 0.01], [2.48, 10.32, 2.78], [6.66, 9.63, 7.23], [7.06, 2.73, 7.34], [9.56, 2.21, 6.34], [1.88, 8.04, 1.64], [0.16, 1.0, 4.64], [9.33, 6.29, 4.89], [3.24, 0.51, 0.37], [3.67, 9.7, 5.29], [7.32, 8.52, 1.75], [1.49, 6.81, 8.48], [0.01, 6.32, 1.96], [2.73, 2.16, 9.36], [9.36, 0.09, 10.98], [10.83, 9.3, 8.86], [5.28, 2.76, 5.35], [6.72, 7.23, 9.52], [0.32, 0.6, 7.36], [9.19, 4.99, 7.23], [5.03, 0.86, 7.2], [5.54, 10.68, 9.37], [4.12, 9.29, 7.75], [6.96, 3.8, 1.17], [6.94, 0.69, 5.54], [7.68, 4.28, 5.22], [1.96, 2.51, 2.46], [7.4, 1.78, 9.76], [1.0, 6.19, 4.66], [5.72, 5.92, 0.8], [8.11, 7.5, 6.99], [1.25, 4.73, 6.6], [2.44, 5.29, 2.16], [9.42, 6.96, 9.21], [5.26, 9.29, 3.01], [0.02, 3.78, 4.22], [1.56, 6.07, 10.86], [9.27, 7.65, 2.79], [0.26, 10.43, 1.67]], "Si": [[1.21, 9.35, 2.48], [6.05, 9.52, 1.65], [9.25, 6.45, 6.59], [8.13, 5.3, 4.12], [0.93, 10.31, 8.04], [6.81, 3.04, 8.99], [2.54, 6.14, 9.55], [5.29, 10.39, 7.8], [3.71, 3.42, 9.59], [10.32, 0.83, 6.03], [9.71, 7.14, 1.28], [1.59, 6.45, 1.42], [1.17, 4.56, 5.01], [2.09, 0.98, 10.23], [3.14, 8.86, 6.51], [10.49, 0.76, 1.0], [6.04, 1.77, 6.3], [2.88, 3.89, 2.9], [7.63, 7.94, 3.27]]}}, "density": {"method": "The volume that VASP's r²SCAN+rVV10 gave after the learned potential's quench.", "known_error": "It was 4% from the measured density (root mean square) in 45 oxide glasses and dense films.", "g_per_cm3": 2.52}, "thermal_conductivity": {"method": "Calculated by the harmonic theory of Allen and Feldman, in r²SCAN+rVV10 without spin, by our plane-wave PAW DFT code. That relaxed the cell's atoms again at its volume, to 0.003 eV/Å, and found its force constants by perturbation theory, at 500 eV and Γ. They were interpolated to 4×4×4 wavevectors, with the long-ranged forces of the Born charges. A mode's diffusivity sums its couplings to the others by the heat flux, and we gave that sum's delta function a Gaussian's standard deviation of 1.5 meV, which is four spacings of the lower half of the modes. The modes have Bose–Einstein statistics, and the structure is frozen at every temperature. Anharmonicity, the long free paths of sound waves, any electrons' heat and a film's interfaces are left out.", "known_error": "It usually reads low, and it failed its check on films. For about 55 bulk oxide glasses at room temperature, it gave a median 0.8 of the measured value, and 0.65 to 1.1 for eight in ten. About a quarter of those were measured as diffusivities, which we multiplied by our own heat capacities. For 19 oxide and nitride films the median was 0.8 too, but that range was 0.5 to 1.6, and it predicted the changes between one laboratory's films no better than assuming none. In–Zn and In–Ga–Zn oxides read 0.45 to 0.75, and no oxide of Hf or Zr could be checked. Other temperatures are nearly unchecked, and the cold values can be much lower still, as Si₃N₄'s was at 100 K.", "at_300_k_w_per_m_k": 1.06, "along_x_y_and_z_at_300_k_w_per_m_k": [1.0, 1.14, 1.03], "by_temperature_w_per_m_k": {"100 K": 0.48, "150 K": 0.701, "200 K": 0.859, "250 K": 0.972, "300 K": 1.06, "400 K": 1.17, "500 K": 1.24, "600 K": 1.28}}, "dielectric_response": {"method": "Perturbation theory in r²SCAN+rVV10 by our DFT code, on a shifted 2×2×2 mesh, with the ions' part from the harmonic modes at Γ. One soft mode can dominate that part in a cell.", "known_error": "These weren't themselves checked against measurements. In 356 oxide cells both constants were a median 2% above those of a method in VASP, whose static constant erred by about 25% against measured oxides. That one was 1.6 to 1.8 times too high for five of nine films with much La or Zr, and only 0.4 to 0.6 of the four highest measured constants, those of Nb₂O₅, SrTa₂O₆, LaLuO₃ and a bismuth borate.", "electronic_dielectric_constant": 2.46, "static_dielectric_constant": 5.86, "mean_born_charges_e": {"Al": 2.68, "N": -1.9, "O": -1.71, "Si": 3.17}}, "run_times": ["r²SCAN+rVV10 relaxation, perturbation theory with a field and Allen–Feldman sums in our DFT code (100 atoms): 417 s on 16 vCPUs (AMD EPYC)."]}